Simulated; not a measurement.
{"reaction": "Si(NHtBu)4 → Si(NHtBu)3 + NHtBu", "what": "Loss of NHtBu from tetrakis(tert-butylamino)silane as a radical, in the gas", "ligands": {"NHtBu": "tert-butylamido"}, "about": "Each species is calculated as one uncharged molecule in vacuum, in its lowest form found, whatever its form in a real solid, liquid or vapour. Molecules are chosen to fill series, and some have never been made.", "series": ["Loss of NHtBu from M(NHtBu)4 as a radical, in the gas", "Loss of X from SiX4 as a radical, in the gas", "Loss of NHtBu from Si(NHtBu)Z3 as a radical, in the gas", "Loss of NHtBu from Si(NHtBu)ₙH₄₋ₙ as a radical, in the gas"], "method": {"program": "The DFT code, in Gaussian basis sets, with all electrons and scalar relativity (X2C).", "structures": "Shapes, conformers and spins were searched with the learned potential OrbMol-v2. The lowest few of each spin were then relaxed in PBE0-D3(BJ), which also gave the harmonic vibrations. That used x2c-TZVPPall on C and H, and the energies' basis on other atoms.", "energies": "Single points on those structures, each with a search for lower electronic states, in x2c-TZVPPall (quadruple zeta from K on) with added diffuse functions, and with no counterpoise correction. Open shells are unrestricted, and so is a singlet where that lowers it. Each species has the spin that is lowest in ωB97M-V, which is the main method. ωB97M(2) is a double hybrid.", "thermal_terms": "An ideal gas at 1 bar, of rigid rotors with PBE0-D3(BJ)'s unscaled harmonic vibrations. The entropy of modes under about 100 cm⁻¹ is damped by Grimme's formula. Only one conformer counts, so entropies and free energies of floppy molecules are rough. All the methods share these terms, and the spin–orbit shift.", "charges_and_bond_orders": "Intrinsic charges and spin populations come from the DFT code's own form of intrinsic atomic orbitals, and bond orders are Wiberg–Mayer indices in similar orbitals.", "spin_orbit_coupling": "Only degenerate radicals' first-order lowering is counted, from their PBE0 orbitals, or for a free atom from the DFT code's built-in PBE atom."}, "check_against_measurements": "This reaction counts as unchecked, as the check had too few cases like it. On 36 measured main-group bond enthalpies (nearly all to H, halogens or alkyls, and none of them to Ga or In), ωB97M-V is off by a mean of 10 kJ/mol (3.1%), and passes the marks that were set beforehand.", "check_of_the_search": "Of 139 random reactions that were searched again, with 2.5 times the effort and other random starts, 0 of 263 species and 2 of 32 saddles came out over 4 kJ/mol lower. The largest fall in a barrier was 41 kJ/mol (13%). The reaction enthalpies moved by a mean of 0.1 kJ/mol (0.04%). That leaves out 1 whose repeat hadn't ended.", "products_less_reactants": {"enthalpy_at_298_K_kJ_per_mol": {"ωB97M-V": 441.8, "PBE0-D3(BJ)": 407.6, "r²SCAN-D4": 391.1, "ωB97M(2)": 435.7}, "agreement": "The 4 values agree on its sign. They span 51 kJ/mol, or 11% of ωB97M-V's.", "its_parts_kJ_per_mol": {"ωB97M-V electronic energy": 454.9, "spin–orbit shift": 0.0, "PBE0-D3(BJ) zero-point energy": -13.2, "heating to 298 K": 0.1}, "PBE0-D3(BJ)_entropy_at_298_K_J_per_mol_K": 212, "ωB97M-V_Gibbs_energy_at_1_bar_kJ_per_mol": {"298 K": 378, "500 K": 333, "700 K": 288}, "D3(BJ)_dispersion's_part_of_PBE0's_value_kJ_per_mol": 34.2}, "the_broken_bond_in_PBE0-D3(BJ)": {"ligand": "NHtBu", "distances_Å": {"Si–N": 1.717}, "bond_order": 0.83, "relaxed_force_constant_N_per_m": 415, "ligand's_intrinsic_charge_e": -0.37, "ligand's_Bader_charge_e": -0.79, "electronic_energy_to_part_the_unrelaxed_fragments_kJ_per_mol": 450, "their_relaxation_afterwards_kJ_per_mol": {"the rest": -20, "the ligand": -11}}, "ceilings_on_the_rate": {"method": "A rough ceiling, as no path was searched: the equilibrium constant, times the rate at which the two products would rejoin if every collision of hard spheres 5 Å across did so, and at most kT/h. A barrier to rejoining, a change of spin or the need to line up makes the real rate lower, perhaps by powers of ten. It's the forward rate alone, in the high-pressure limit, so a small molecule at a reactor's pressure can be far slower, and a surface far faster. The rates aren't checked against measurements, and an error of 10 kJ/mol changes one 8-fold at 300 °C. The methods share their entropies, whose error can be tenfold too, and isn't in the spread.", "200 °C": {"log10_of_the_rate_per_s": {"ωB97M-V": -27.8, "PBE0-D3(BJ)": -24.0, "r²SCAN-D4": -22.2, "ωB97M(2)": -27.1}, "spread_across_methods_in_powers_of_ten": 5.6, "in_ωB97M-V": {"set_by": "the products' parting", "ΔH_kJ_per_mol": 440, "log10_of_the_prefactor_of_exp(−ΔH/RT)_per_s": 20.8}}, "300 °C": {"log10_of_the_rate_per_s": {"ωB97M-V": -19.2, "PBE0-D3(BJ)": -16.1, "r²SCAN-D4": -14.6, "ωB97M(2)": -18.7}, "spread_across_methods_in_powers_of_ten": 4.6, "in_ωB97M-V": {"set_by": "the products' parting", "ΔH_kJ_per_mol": 439, "log10_of_the_prefactor_of_exp(−ΔH/RT)_per_s": 20.8}}, "400 °C": {"log10_of_the_rate_per_s": {"ωB97M-V": -13.2, "PBE0-D3(BJ)": -10.6, "r²SCAN-D4": -9.3, "ωB97M(2)": -12.7}, "spread_across_methods_in_powers_of_ten": 3.9, "in_ωB97M-V": {"set_by": "the products' parting", "ΔH_kJ_per_mol": 438, "log10_of_the_prefactor_of_exp(−ΔH/RT)_per_s": 20.7}}}, "species": [{"species": "Si(NHtBu)4", "name": "tetrakis(tert-butylamino)silane", "formula": "C16H40N4Si", "spin": "singlet", "starts_relaxed": {"by the learned potential": 48, "by DFT, until clearly higher": 2}, "in_PBE0-D3(BJ)": {"bonds_to_the_centre": [{"ligand": "NHtBu", "count": 4, "distances_Å": {"Si–N": 1.717}, "bond_order": 0.83, "relaxed_force_constant_N_per_m": 415, "ligand's_intrinsic_charge_e": -0.37}], "angles_degrees": {"N–Si–N": [106, 117]}, "centre's_charge_e": {"intrinsic": 1.48, "Bader": 3.17}, "dipole_moment_D": 0.01, "highest_filled_level_eV": -6.09, "orbital_gap_eV": 5.79, "zero_point_energy_kJ_per_mol": 1458.3, "entropy_at_298_K_J_per_mol_K": 739, "strongest_harmonic_infrared_bands_[cm⁻¹,km/mol]": [[1065, 210], [1268, 420], [1406, 347], [3037, 197], [3132, 354]], "atoms_Å": "Si 0.000 0.000 0.000; C -1.255 -0.896 2.828; C -0.291 0.284 2.885; C 0.983 -0.135 3.623; C -0.951 1.428 3.651; N 0.022 0.755 1.542; H -0.831 -1.723 2.257; H -1.475 -1.252 3.836; H -2.190 -0.604 2.348; H 1.695 0.693 3.651; H 1.467 -0.976 3.121; H 0.769 -0.439 4.650; H -1.871 1.738 3.153; H -1.193 1.129 4.673; H -0.282 2.291 3.704; H 0.219 1.742 1.519; C -3.940 -0.577 -0.641; C -2.713 0.238 -1.037; C -2.776 1.597 -0.347; C -2.719 0.437 -2.555; N -1.524 -0.494 -0.619; H -3.968 -0.724 0.440; H -4.861 -0.077 -0.948; H -3.919 -1.561 -1.119; H -3.661 2.145 -0.676; H -1.895 2.197 -0.580; H -2.821 1.475 0.735; H -2.649 -0.526 -3.065; H -3.632 0.937 -2.889; H -1.871 1.047 -2.873; H -1.665 -1.490 -0.627; C 2.651 -3.008 -0.441; C 1.227 -2.541 -0.727; C 0.268 -3.713 -0.502; C 1.136 -2.083 -2.178; N 0.916 -1.441 0.178; H 2.928 -3.845 -1.085; H 2.747 -3.339 0.597; H 3.359 -2.193 -0.607; H 0.523 -4.566 -1.136; H -0.761 -3.426 -0.730; H 0.302 -4.037 0.540; H 1.847 -1.279 -2.371; H 1.357 -2.914 -2.850; H 0.138 -1.709 -2.411; H 1.401 -1.520 1.056; C 2.893 1.383 -0.299; C 1.777 2.018 -1.122; C 1.468 3.412 -0.570; C 2.242 2.153 -2.569; N 0.585 1.180 -1.102; H 2.584 1.239 0.738; H 3.778 2.022 -0.308; H 3.162 0.408 -0.706; H 1.162 3.358 0.477; H 0.653 3.871 -1.133; H 2.340 4.068 -0.629; H 3.128 2.787 -2.641; H 1.458 2.602 -3.185; H 2.483 1.172 -2.985; H 0.043 1.266 -1.945"}}, {"species": "Si(NHtBu)3", "name": "tris(tert-butylamido)silicon", "formula": "C12H30N3Si", "spin": "doublet", "⟨S²⟩_in_ωB97M-V": 0.752, "starts_relaxed": {"by the learned potential": 48, "by DFT, until clearly higher": 2}, "in_PBE0-D3(BJ)": {"bonds_to_the_centre": [{"ligand": "NHtBu", "count": 3, "distances_Å": {"Si–N": 1.73}, "bond_order": 0.92, "relaxed_force_constant_N_per_m": 361, "ligand's_intrinsic_charge_e": -0.33}], "angles_degrees": {"N–Si–N": [107, 108]}, "centre's_charge_e": {"intrinsic": 1.01, "Bader": 2.31}, "centre's_intrinsic_spin_population": 0.66, "dipole_moment_D": 0.12, "highest_filled_level_eV": -4.43, "orbital_gap_eV": 3.22, "zero_point_energy_kJ_per_mol": 1093.2, "entropy_at_298_K_J_per_mol_K": 620, "strongest_harmonic_infrared_bands_[cm⁻¹,km/mol]": [[1262, 293], [1399, 168], [3037, 166], [3116, 163], [3132, 182]], "atoms_Å": "Si 0.000 0.000 0.000; C 2.774 0.414 -1.531; C 1.804 -0.584 -2.150; C 2.569 -1.819 -2.612; C 1.106 0.064 -3.347; N 0.831 -0.998 -1.143; H 3.504 0.743 -2.272; H 3.310 -0.035 -0.693; H 2.244 1.297 -1.163; H 3.077 -2.290 -1.769; H 1.887 -2.552 -3.051; H 3.312 -1.558 -3.369; H 0.390 -0.630 -3.793; H 0.559 0.953 -3.025; H 1.822 0.358 -4.118; H 0.278 -1.786 -1.452; C -3.717 -1.706 0.038; C -2.801 -0.534 -0.296; C -2.598 -0.461 -1.804; C -3.437 0.768 0.194; N -1.513 -0.762 0.354; H -3.279 -2.643 -0.310; H -4.697 -1.582 -0.429; H -3.868 -1.782 1.118; H -1.920 0.354 -2.067; H -2.175 -1.393 -2.184; H -3.550 -0.284 -2.307; H -4.413 0.936 -0.269; H -3.573 0.743 1.277; H -2.789 1.614 -0.047; H -1.618 -0.992 1.332; C 1.587 0.465 3.742; C 1.002 1.062 2.466; C -0.400 1.586 2.746; C 1.888 2.214 1.988; N 0.931 0.008 1.458; H 1.659 1.219 4.529; H 0.963 -0.356 4.099; H 2.592 0.075 3.559; H -0.853 1.992 1.837; H -0.367 2.382 3.491; H -1.044 0.789 3.121; H 1.473 2.651 1.076; H 2.894 1.855 1.762; H 1.967 2.999 2.744; H 1.806 -0.491 1.370"}}, {"species": "NHtBu", "name": "tert-butylaminyl radical", "formula": "C4H10N", "smiles": "CC(C)(C)[NH]", "spin": "doublet", "⟨S²⟩_in_ωB97M-V": 0.754}], "run_times": ["search over shapes, conformers and spins, with the learned potential OrbMol-v2, 3 runs (15 to 61 atoms): 44 to 766 s each on 4 vCPUs (AMD EPYC).", "PBE0-D3(BJ) relaxations and vibrations, in the DFT code (61 atoms): 577 s on 32 vCPUs (AMD EPYC).", "single points in four functionals, with PBE0's charges and bond orders, in the DFT code (61 atoms): 461 s on 32 vCPUs (AMD EPYC).", "PBE0-D3(BJ) relaxations and vibrations, in the DFT code (46 atoms): 740 s on 16 vCPUs (AMD EPYC).", "single points in four functionals, with PBE0's charges and bond orders, in the DFT code (46 atoms): 334 s on 16 vCPUs (AMD EPYC).", "PBE0-D3(BJ) relaxations and vibrations, in the DFT code (15 atoms): 48 s on 4 vCPUs (AMD EPYC).", "single points in four functionals, with PBE0's charges and bond orders, in the DFT code (15 atoms): 65 s on 4 vCPUs (AMD EPYC).", "PBE0-D3(BJ) single points of the two unrelaxed fragments, in the DFT code (46 atoms): 27 s on 16 vCPUs (AMD EPYC)."]}